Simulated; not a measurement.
{"formula": "FeZr6Cl15", "space_group": "Im-3m", "property": "orbital make-up of the electronic states", "method": {"name": "r²SCAN+rVV10, with Löwdin's projections of the states", "program": "our DFT code", "known_error": "In our tests on 61 crystals, our DFT code and VASP agreed within 0.05 eV on a centre and 1 point on a share nine times in ten, but another choice of orbitals often changes a share by 10 to 60% of itself, and typically moves a centre by 0.1 eV, or by 0.3 for an early metal's d and 0.7 for a metal's p."}, "notes": ["Our DFT code projects the states on free atoms' orbitals, made orthogonal by Löwdin's method, and our own script averages over energy, so counts and shares are approximate.", "A shell's centre is the mean energy of the middle 80% of its filled states, over all its element's atoms, and its marks are the means around their 10% and 90% points. Its count includes its share of the bonds, so a formally empty shell has one too.", "Energies are from the valence-band top, and states are counted down to −12 eV, or −17 for Zr 4d and Cl 3p. A shell may have gaps between its marks, so its centre is a mean and needn't be a level. Weight in a distant band can pull a mark far out, and the centre too.", "The shares of the highest filled and the lowest empty state are means over any states that are degenerate with them. Those within 0.3 eV can differ, since a flatter band nearby can outweigh that state.", "The rest of the states lies in shells that aren't named, such as most elements' outer s, or in no orbital, as between the atoms. Most metals' empty p shells aren't projected on, so their neighbours' counts and shares take in part of that weight.", "The remaining notes are on the crystal's structure and ground state.", "r²SCAN+rVV10 can choose the wrong magnetic order, or give one to a crystal that really has none.", "r²SCAN puts the magnetic metals Cr, Fe and Co too low in energy beside many of their compounds, so this crystal's energy above the hull may be too high."], "caution": "The crystal's structure or ground state is in some doubt; see the notes after the results.", "structure": {"cell": {"a": 10.178}, "sites": [["Fe", "2a", 0, 0, 0], ["Zr", "12e", 0.24, 0, 0], ["Cl", "6b", 0, 0.5, 0.5], ["Cl", "24h", 0, 0.2497, 0.2497]], "relaxed_in": "r²SCAN+rVV10", "starting_structure": "a calculated one from the Materials Project"}, "values": {"filled_shells": {"Fe 3d": {"electrons_per_atom": 6.9, "centre_eV": -1.67, "lower_mark_eV": -2.4, "upper_mark_eV": -1.4}, "Zr 4d": {"electrons_per_atom": 2.7, "centre_eV": null, "lower_mark_eV": null, "upper_mark_eV": -0.3}, "Cl 3p": {"electrons_per_atom": 5.4, "centre_eV": -4.13, "lower_mark_eV": -5.4, "upper_mark_eV": -2.8}}, "shares_within_0.3_eV_of_the_valence_band_top_percent": {"Zr 4d": 74, "Cl 3p": 14, "Fe 3d": 1, "the rest": 11}, "shares_within_0.3_eV_of_the_conduction_band_bottom_percent": {"Zr 4d": 78, "Cl 3p": 10, "the rest": 12}, "shares_of_the_highest_filled_state_percent": {"Zr 4d": 70, "Cl 3p": 19, "the rest": 11}, "shares_of_the_lowest_empty_state_percent": {"Zr 4d": 83, "Cl 3p": 6, "the rest": 12}, "other_spins_edge_below_the_valence_band_top_eV": 0.04, "other_spins_edge_above_the_conduction_band_bottom_eV": 1.55, "top_and_bottom_have_opposite_spins": false}, "ground_state": {"method": "r²SCAN+rVV10", "program": "our DFT code", "energy_above_hull_meV_per_atom": 16, "magnetic_order": "ferromagnetic", "kind_of_order_is_decided_in_this_method": false}, "notes_on_the_results": {"notes": ["Part of Zr 4d lies far down, among the s bands, which pull its lower mark down to −9.6 eV, and can pull its centre too, which comes out at −3.37 eV, so neither is given as a value.", "The remaining notes are on the crystal's structure and ground state.", "The magnetic order is undecided, since the lowest states are too close to rank with confidence.", "A distortion to a lower symmetry strains the crystal by up to 1.5% and shifts atoms by up to 0.04 Å, which is averaged out in the structure that is given.", "In r²SCAN+rVV10, a gap as narrow as this crystal's is often half the real one, or less."]}, "run_times": {"this_property": ["Our DFT code, r²SCAN+rVV10 single point with density of states (22 atoms, 5×5×5 k-mesh, 8×8×8 k-mesh for the density of states, spin-polarised): 1.8 min on 16 vCPUs (AMD EPYC)."]}}